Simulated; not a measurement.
{"material": "amorphous Y₅₇Zr₄₃ oxide", "family": "amorphous high-κ oxides", "design": {"base": "Zr", "second": "Y", "second_percent": 57, "third": null, "third_percent": 0, "fourth": null, "fourth_percent": 0, "nitrogen": 0}, "nominal_atomic_percent": {"O": 63.17, "Y": 20.99, "Zr": 15.84}, "method": "One cell of this glass, which learned potentials quenched from the melt and DFT then relaxed. One cell's values scatter about the glass's. Springs kept the hot anions from pairing. So fast a quench leaves more disorder than a real glass has, and the composition may really crystallise or unmix. VASP then calculated the cells in r²SCAN+rVV10 at one k-point, without spin. A cell counts as relaxed if no force is over 0.15 eV/Å. A learned potential proposes how the ions follow a strain or a field, and directions in which it slides are pinned. That can leave one cell's modulus a fifth too high. The moduli are Voigt's averages, an upper bound. Neighbours are counted within 1.32 times the cation's usual distance to its three nearest anions, and their means are over the cations. The mean bond length averages each kind of bond's median. The formation energy is from the elements' crystals and molecules, whose runs had their own cutoff and k-meshes, with no correction. The electrons' responses are plain r²SCAN's. The spectrum is of independent electrons on a finer mesh, with the empty bands raised by HSE06's shift. Tauc's line is fitted where α is 30,000 to 200,000 per cm, and no gap is given where it ends well below the cells' lowest transitions. The index is at 633 nm, from ε∞ in a finite field, with that spectrum's dispersion.", "check_against_measurements": {"summary": "Against measurements on dense films and bulk glasses of oxides and oxynitrides, this method's mean error, and its root-mean-square error in a change, were: density 1% low and 5% (45 cases); Young's modulus 18% low and 21% (29 cases); index 1% high and 3% (34 cases); dielectric constant κ 3% low and 37% (76 cases); Tauc gap 13% low and 23% (31 cases, and 1 with no value). Over amorphous materials of all sorts, they were 1% high and 2% for 50 bond lengths, and 1% high and 13% for 53 coordination numbers. No formation energy or thermal conductivity was compared.", "properties": {"density": {"bar": "met", "least_change_taken_as_resolved": "12%"}, "Young's modulus": {"bar": "missed, with an error in a change of 21% (23% among films), against a bar of 11% and 64% for predicting no change", "least_change_taken_as_resolved": "26%"}, "refractive index": {"bar": "missed, with an error in a change of 4.1% among films, against a bar of 3.5% and 19% for predicting no change", "least_change_taken_as_resolved": "7%"}, "dielectric constant κ": {"bar": "missed, with an error in a change of 37% (45% among films), against a bar of 15% and 90% for predicting no change", "least_change_taken_as_resolved": "57%"}, "Tauc gap": {"bar": "missed, with an error in a change of 23%, against a bar of 9% and 39% for predicting no change", "least_change_taken_as_resolved": "26%"}, "mean bond length": {"bar": "missed, with an error in a change of 2.7% among films, against a bar of 2% and 22% for predicting no change", "least_change_taken_as_resolved": "4%"}, "mean coordination number": {"bar": "missed, with an error in a change of 13% (15% among films), against a bar of 10% and 69% for predicting no change", "least_change_taken_as_resolved": "17%"}}}, "known_limit": "In the comparison with measurements, five of nine films with much La or Zr had a calculated κ of 1.6 to 1.8 times the measured one, though two of LaLuO₃ had a third too little. So a rise in κ that comes from adding either may not be real.", "atoms_in_the_cell": {"O": 65, "Y": 22, "Zr": 16}, "density_g_per_cm3": 5.341, "youngs_modulus_gpa": 115.181, "mean_coordination": 6.395, "mean_bond_length_angstrom": 2.231, "formation_energy_ev_per_atom": -3.789, "bulk_modulus_gpa": 115.147, "shear_modulus_gpa": 43.195, "failures": [], "structure_from_the_learned_potential": {"cubic_cell_side_angstrom": 11.138, "positions_angstrom": {"O": [[7.964, 10.865, 1.271], [10.661, 6.052, 2.376], [4.609, 10.622, 4.127], [5.923, 6.588, 10.113], [8.436, 3.901, 4.156], [7.097, 2.351, 6.71], [11.015, 6.259, 5.05], [8.313, 6.645, 3.264], [3.394, 3.904, 2.523], [9.313, 4.233, 0.092], [1.409, 2.0, 8.271], [0.444, 4.109, 9.456], [10.055, 1.652, 5.638], [6.81, 9.109, 10.551], [9.745, 4.363, 7.004], [1.079, 8.015, 3.442], [0.826, 8.026, 10.075], [6.296, 1.107, 10.04], [6.396, 8.623, 5.071], [5.36, 4.725, 7.271], [7.812, 11.044, 5.583], [5.363, 3.749, 10.759], [4.574, 10.729, 6.952], [5.716, 4.979, 4.474], [3.645, 0.121, 9.645], [5.455, 6.123, 1.427], [3.146, 5.528, 9.46], [10.364, 10.771, 7.355], [10.442, 3.312, 2.521], [4.35, 9.941, 1.008], [4.488, 1.483, 2.054], [4.286, 8.498, 9.623], [2.66, 3.066, 10.79], [10.476, 1.118, 0.237], [1.802, 0.017, 3.407], [0.608, 7.563, 7.276], [1.654, 3.138, 4.512], [1.99, 4.573, 7.136], [4.072, 2.307, 8.147], [1.549, 10.142, 8.515], [8.891, 2.15, 8.871], [3.594, 7.336, 6.555], [6.78, 1.496, 3.54], [4.361, 2.475, 4.755], [2.275, 9.336, 5.409], [9.931, 6.197, 8.898], [7.531, 4.74, 9.154], [6.509, 8.626, 2.003], [8.046, 6.591, 6.182], [1.377, 9.764, 1.108], [7.247, 4.087, 1.74], [1.387, 5.262, 0.897], [10.062, 8.69, 1.909], [1.521, 1.876, 1.776], [9.704, 8.861, 5.196], [3.115, 7.555, 0.874], [2.551, 5.8, 4.508], [9.457, 9.444, 10.203], [8.197, 6.838, 0.295], [9.233, 8.296, 7.704], [4.131, 7.938, 3.906], [6.383, 8.341, 7.745], [10.304, 0.117, 3.346], [1.828, 0.954, 5.971], [7.733, 10.695, 8.155]], "Y": [[0.318, 10.702, 5.189], [2.588, 9.506, 10.426], [4.772, 6.666, 8.273], [2.912, 9.349, 2.805], [8.509, 0.444, 10.395], [6.171, 2.993, 8.677], [5.958, 10.873, 2.337], [7.351, 4.535, 5.936], [6.097, 6.969, 3.518], [4.328, 1.644, 11.045], [5.755, 0.953, 5.478], [3.793, 4.459, 5.615], [3.534, 5.091, 0.586], [0.572, 2.916, 6.384], [1.109, 6.197, 8.97], [7.914, 7.543, 9.297], [5.657, 10.23, 8.968], [8.96, 1.781, 3.731], [0.364, 3.187, 0.4], [1.252, 4.774, 3.144], [5.583, 3.343, 2.932], [0.767, 7.462, 1.112]], "Zr": [[2.797, 1.806, 3.443], [5.156, 8.01, 0.402], [8.292, 8.846, 0.975], [2.614, 3.526, 8.841], [6.941, 5.119, 0.03], [9.912, 6.444, 6.772], [9.519, 4.162, 9.19], [9.055, 4.779, 2.4], [2.687, 0.502, 7.737], [1.763, 7.355, 5.418], [10.043, 7.62, 3.656], [7.874, 9.108, 6.342], [10.827, 9.233, 8.623], [8.768, 0.991, 7.121], [4.419, 9.029, 5.595], [0.334, 0.208, 1.763]]}}, "structure_relaxed_by_dft": {"cubic_cell_side_angstrom": 11.148, "positions_angstrom": {"O": [[7.934, 10.888, 1.238], [10.624, 5.984, 2.361], [4.602, 10.623, 4.166], [5.816, 6.517, 10.079], [8.235, 3.718, 4.115], [7.115, 2.37, 6.72], [11.024, 6.21, 5.019], [8.316, 6.437, 3.462], [3.506, 3.883, 2.572], [9.372, 4.189, 0.069], [1.398, 2.064, 8.295], [0.475, 4.181, 9.478], [10.122, 1.682, 5.644], [6.834, 9.003, 10.387], [9.822, 4.427, 6.965], [1.028, 8.034, 3.423], [0.784, 8.038, 10.09], [6.341, 1.149, 10.019], [6.458, 8.717, 4.989], [5.308, 4.73, 7.293], [7.962, 11.113, 5.452], [5.356, 3.766, 10.727], [4.524, 10.754, 6.963], [5.711, 5.044, 4.488], [3.666, 0.122, 9.701], [5.514, 6.12, 1.416], [3.082, 5.57, 9.521], [10.34, 10.735, 7.274], [10.45, 3.259, 2.638], [4.378, 9.909, 1.024], [4.546, 1.464, 2.061], [4.251, 8.513, 9.624], [2.676, 3.089, 10.822], [10.516, 1.224, 0.354], [1.862, 0.064, 3.419], [0.561, 7.643, 7.235], [1.808, 3.179, 4.604], [2.016, 4.65, 7.159], [4.057, 2.305, 8.214], [1.505, 10.225, 8.577], [9.01, 2.182, 8.832], [3.522, 7.339, 6.541], [6.762, 1.395, 3.54], [4.465, 2.477, 4.803], [2.298, 9.335, 5.352], [9.933, 6.23, 8.839], [7.558, 4.765, 9.157], [6.601, 8.591, 1.904], [7.901, 6.544, 6.595], [1.37, 9.795, 1.145], [7.271, 3.99, 1.656], [1.424, 5.245, 0.997], [9.983, 8.557, 1.826], [1.557, 1.985, 1.856], [9.585, 8.54, 5.306], [3.127, 7.547, 0.88], [2.543, 5.841, 4.449], [9.546, 9.786, 10.253], [8.182, 6.835, 0.139], [9.15, 8.397, 7.836], [4.183, 7.944, 3.924], [6.17, 8.409, 7.597], [10.356, 11.139, 3.379], [1.841, 0.962, 6.032], [7.618, 10.744, 7.952]], "Y": [[0.421, 10.729, 5.234], [2.575, 9.525, 10.464], [4.624, 6.667, 8.277], [2.922, 9.345, 2.855], [8.588, 0.67, 10.517], [6.144, 3.027, 8.663], [5.973, 10.798, 2.373], [7.331, 4.543, 5.94], [6.129, 7.002, 3.487], [4.376, 1.672, 11.063], [5.787, 0.912, 5.506], [3.773, 4.481, 5.563], [3.562, 5.089, 0.631], [0.589, 2.98, 6.397], [1.085, 6.248, 8.896], [7.746, 7.25, 9.055], [5.659, 10.247, 8.962], [8.924, 1.6, 3.794], [0.399, 3.238, 0.412], [1.222, 4.726, 3.188], [5.711, 3.318, 3.014], [0.782, 7.433, 1.116]], "Zr": [[2.916, 1.838, 3.438], [5.171, 8.001, 0.361], [8.323, 8.899, 0.735], [2.614, 3.578, 8.875], [6.943, 5.125, 0.032], [9.884, 6.568, 6.719], [9.569, 4.201, 9.162], [9.038, 4.657, 2.451], [2.704, 0.55, 7.805], [1.732, 7.365, 5.388], [10.021, 7.555, 3.592], [7.865, 9.203, 6.364], [10.791, 9.307, 8.688], [8.821, 1.022, 7.103], [4.478, 9.006, 5.659], [0.409, 0.271, 1.835]]}}, "run_times": ["melt and quench on the learned potential PET-MAD-S 1.6 (with VASP's single points, to correct its pressure), 6 runs (98 to 103 atoms): 5,870 to 11,042 s each on 4 vCPUs (AMD EPYC).", "r²SCAN+rVV10 relaxation in VASP, 6 runs (98 to 103 atoms): 220 to 896 s each on 16 vCPUs (AMD EPYC, Intel Xeon).", "r²SCAN response to a field in VASP, 4 runs (98 to 103 atoms): 2,141 to 2,856 s each on 16 vCPUs (AMD EPYC).", "r²SCAN+rVV10 force constants in VASP, 4 runs (98 to 103 atoms): 301 to 606 s each on 16 vCPUs (AMD EPYC).", "r²SCAN+rVV10 elastic constants in VASP, 6 runs (98 to 103 atoms): 696 to 1,321 s each on 16 vCPUs (AMD EPYC, Intel Xeon).", "HSE06 levels in VASP, 4 runs (98 to 103 atoms): 183 to 528 s each on 16 vCPUs (AMD EPYC, Intel Xeon).", "r²SCAN optical spectrum in VASP, 4 runs (98 to 103 atoms): 965 to 1,208 s each on 16 vCPUs (AMD EPYC, Intel Xeon)."]}